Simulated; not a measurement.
{"material": "amorphous Sb₂₆Te₇₄", "nominal_atomic_percent": {"Sb": 26.0, "Te": 74.0}, "how_its_cells_were_made": "A learned potential (a NEP) cooled 6 melts of about 100 atoms (starting temperature 1200 K) at 0.7 to 2.1 K/ps, under 0.3 GPa, and another, PET-MAD, annealed them. VASP, in r²SCAN+rVV10 without spin, then relaxed each glass's atoms and volume at 0 K. The melts were cooled under a load, which was chosen to bring six trial glasses near their measured densities. So fast a quench leaves more disorder than a real glass has, and the composition may really crystallise or unmix.", "remarks": ["Some of these results are doubtful; see the notes after them."], "cell": "Number 4 of 5. One cell's values scatter about the glass's.", "atoms_in_the_cell": {"Sb": 26, "Te": 74}, "structure": {"method": "A learned potential's quench, last relaxed in r²SCAN+rVV10 by our DFT code.", "cubic_cell_side_angstrom": 15.219, "positions_angstrom": {"Sb": [[3.51, 1.57, 4.61], [11.86, 3.76, 9.43], [5.53, 8.31, 9.63], [2.63, 2.79, 8.56], [0.45, 14.31, 11.79], [6.25, 13.2, 3.98], [12.45, 6.1, 12.73], [7.67, 8.18, 2.07], [12.06, 7.71, 1.32], [5.09, 8.36, 13.48], [8.78, 4.01, 0.43], [2.24, 10.23, 10.53], [6.59, 4.53, 10.81], [13.61, 7.37, 6.45], [1.62, 5.17, 5.21], [5.47, 8.08, 5.6], [1.37, 7.29, 0.68], [7.6, 0.22, 10.66], [9.44, 14.52, 6.37], [6.48, 14.54, 14.42], [1.21, 10.89, 13.65], [5.35, 4.81, 3.04], [12.99, 2.77, 1.69], [5.2, 14.31, 7.66], [14.82, 8.76, 2.49], [0.4, 3.29, 13.13]], "Te": [[14.23, 10.08, 5.96], [13.87, 4.88, 15.17], [3.7, 14.45, 2.07], [2.87, 9.25, 7.81], [10.41, 4.24, 11.89], [8.23, 14.79, 1.72], [11.93, 4.09, 6.2], [4.29, 3.95, 5.98], [14.37, 10.84, 9.4], [9.8, 3.17, 4.49], [10.89, 9.63, 3.11], [13.57, 14.76, 13.97], [13.45, 1.33, 10.08], [13.93, 1.78, 5.54], [8.17, 13.03, 12.74], [7.4, 6.33, 4.53], [2.14, 1.66, 11.19], [5.5, 11.98, 0.43], [9.7, 12.38, 1.47], [12.02, 1.75, 12.85], [12.45, 9.81, 14.62], [7.91, 13.31, 8.56], [11.97, 13.48, 7.35], [14.25, 6.25, 3.94], [2.37, 0.39, 6.96], [4.83, 10.66, 11.78], [7.4, 8.77, 7.57], [0.08, 3.72, 7.52], [6.3, 6.1, 0.6], [2.14, 7.23, 11.84], [9.65, 1.97, 8.72], [10.17, 5.87, 7.76], [1.89, 12.34, 2.79], [3.7, 1.26, 0.05], [1.41, 9.65, 4.5], [5.76, 9.88, 3.39], [3.07, 9.59, 0.38], [10.48, 9.24, 9.55], [11.48, 14.58, 9.85], [2.96, 3.57, 1.45], [7.22, 9.94, 14.79], [5.86, 2.02, 9.14], [10.33, 5.18, 2.59], [12.84, 8.01, 10.31], [2.62, 5.06, 13.61], [2.2, 13.62, 13.89], [2.61, 13.03, 9.83], [13.91, 11.84, 11.96], [10.02, 7.11, 14.65], [4.5, 12.13, 6.05], [0.21, 13.69, 4.52], [15.11, 8.09, 13.39], [6.4, 0.51, 5.46], [7.38, 7.4, 11.68], [14.52, 4.81, 11.04], [7.88, 4.05, 7.91], [8.75, 12.16, 4.95], [11.75, 0.48, 3.88], [10.66, 7.84, 5.34], [14.46, 11.36, 0.53], [1.24, 6.89, 7.75], [5.18, 14.33, 11.7], [3.22, 6.83, 3.3], [7.37, 2.46, 2.43], [5.31, 3.46, 13.28], [11.07, 10.22, 7.07], [7.7, 1.97, 13.38], [4.35, 5.61, 9.51], [0.81, 2.6, 3.54], [10.79, 1.69, 0.24], [12.86, 13.09, 3.66], [14.89, 0.82, 0.88], [0.28, 13.12, 8.23], [10.58, 12.97, 14.14]]}}, "density": {"method": "The volume that VASP's r²SCAN+rVV10 gave after the learned potential's quench.", "known_error": "It was about 4% under the measured density in 32 chalcogenide glasses and films.", "g_per_cm3": 5.94}, "thermal_conductivity": {"method": "Calculated by the harmonic theory of Allen and Feldman, in r²SCAN+rVV10 without spin, by our plane-wave PAW DFT code. That relaxed the cell's atoms again at its volume, to 0.003 eV/Å, and found its force constants by perturbation theory, at 300 eV and Γ. They were interpolated to 4×4×4 wavevectors. The long-ranged forces of the Born charges are left out in this cell, where the filled and empty levels at that k-point, which may be a defect's, lie within 0.5 eV, and the levels there are smeared by 0.05 eV. A mode's diffusivity sums its couplings to the others by the heat flux, and we gave that sum's delta function a Gaussian's standard deviation of 0.26 meV, which is four spacings of the lower half of the modes. The modes have Bose–Einstein statistics, and the structure is frozen at every temperature. Anharmonicity, the long free paths of sound waves, any electrons' heat and a film's interfaces are left out.", "known_error": "It usually reads low, and it failed its check on changes. For about 35 chalcogenide glasses and films at room temperature, it gave a median of about 0.75 of the measured value, and 0.6 to 1.15 for eight in ten. Most bulk selenides read about 0.7, as did Ge₂Sb₂Te₅, the best-measured film, while one laboratory's films and two Te-rich glasses mostly read high. It followed the changes among bulk Ge–Ga–Se glasses, but among like tellurides it did worse than assuming none. Other temperatures are unchecked, and many such glasses soften or crystallise below 600 K.", "at_300_k_w_per_m_k": 0.166, "along_x_y_and_z_at_300_k_w_per_m_k": [0.151, 0.171, 0.175], "by_temperature_w_per_m_k": {"100 K": 0.155, "150 K": 0.161, "200 K": 0.164, "250 K": 0.165, "300 K": 0.166, "400 K": 0.166, "500 K": 0.166, "600 K": 0.167}}, "notes_on_the_results": {"remarks": ["2 of the 6 melts showed Bragg peaks at first, and ended amorphous only when cooled again, faster.", "1 of the 6 melts ended with crystallites or stacked layers, and is left out."]}, "run_times": ["r²SCAN+rVV10 relaxation, perturbation theory and Allen–Feldman sums in our DFT code (100 atoms): 3,285 s on 16 vCPUs (AMD EPYC)."]}